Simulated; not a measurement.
{"formula": "LiPmPtSn", "space_group": "F-43m", "property": "Bader charges", "method": {"name": "r²SCAN, with Bader's analysis of the density", "program": "our DFT code", "known_error": "In our tests on ten compounds of lanthanides with 4f in the core, our DFT code's charge on the lanthanide was 0.03 to 0.08 e higher than VASP's, and no other element's differed by more."}, "notes": ["A Bader charge is not an oxidation state: in a salt it's usually smaller, and in an alloy it also counts how the atoms share the space.", "Our own script averages the atoms' charges, and gives any maximum of the density on a bond between two like atoms of a non-metal or metalloid to those atoms.", "The values leave out spin–orbit coupling.", "The remaining notes are on the crystal's structure and ground state.", "Pm is calculated as trivalent, with its 4f electrons held in the core, so their moment and levels are left out. Its PAW file is pslibrary's, regenerated with an added f projector that was set by agreement with VASP.", "In an intermetallic compound, boride, carbide or silicide of a transition metal, the gap in r²SCAN can be too wide as well as too narrow.", "The ground state's values with spin–orbit coupling are our DFT code's without it, plus the changes that VASP finds in r²SCAN, since our DFT code can't add it with our PAW files that hold 4f electrons in the core."], "values": {"mean_charges_e": {"Li": 0.85, "Pm": 1.4, "Pt": -1.75, "Sn": -0.49}, "mean_basin_volumes_Å3": {"Li": 3.7, "Pm": 19.3, "Pt": 28.2, "Sn": 27.6}}, "structure": {"cell": {"a": 6.807}, "sites": [["Li", "4a", 0, 0, 0], ["Pm", "4c", 0.25, 0.25, 0.25], ["Pt", "4b", 0.5, 0.5, 0.5], ["Sn", "4d", 0.75, 0.75, 0.75]], "relaxed_in": "r²SCAN", "starting_structure": "a calculated one from the Open Quantum Materials Database"}, "ground_state": {"method": "r²SCAN", "program": "our DFT code", "energy_above_hull_meV_per_atom": 0, "magnetic_order_without_4f_moments": "none"}, "run_times": {"this_property": ["Our DFT code, r²SCAN single point with Bader charges (4 atoms, 8×8×8 k-mesh): 10 s on 4 vCPUs (Intel Xeon)."]}}